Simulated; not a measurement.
{"formula": "Sr3Cr2O8", "space_group": "R-3m", "property": "surface energy and work function", "of": {"face": "(0 1 -1 5)", "termination": "O, with 2 O at 0.15 Å beneath it as cut"}, "method": {"name": "r²SCAN on a slab", "program": "dft", "known_error": "In our r²SCAN tests on four faces of Fe and Ni, work functions were 0.25 to 1.0 eV too low, and Fe's mean surface energy matched measurement; other magnets' are untested."}, "notes": ["The slab was started in the crystal's magnetic order, and no other was tried at the face.", "The surface stress is rough: in our test on one face of a metal, it went from 0.8 to 1.9 N/m with the mesh and the thickness.", "The moments are sizes, for each element's outermost atoms, however deep those lie. Each is within a sphere whose radius is about 0.4 of its atom's shortest bond, so a change in that bond at the face changes the value by that alone.", "The slab's atoms weren't shaken in DFT, so any distortion that orders the orbitals at the face may have been missed. In our tests with a U on six faces whose ions have a choice of orbitals, shaking lowered two surface energies, by 12 and 23%.", "The slab is bare and stoichiometric. A learned potential (PET-OMat) chose its cut and starting positions, from which r²SCAN relaxed it. A reconstruction may have been missed, and no other thickness was tried.", "The remaining notes are on the crystal's structure and ground state.", "Without a U, r²SCAN can turn an insulating oxide or halide with moments into a metal.", "r²SCAN can give a metal moments that are too large, or that the real one lacks, and can choose the wrong order."], "caution": "Some of these results are doubtful; see the notes after them.", "values": {"surface_energy_J_per_m2": 0.68, "work_function_eV": 4.02, "tensile_surface_stress_averaged_over_directions_N_per_m": 0.9, "outer_atoms_move_out_from_slab_middle_A": {"O": -0.07}, "moment_within_spheres_of_topmost_atoms_μB": {"Cr": 0.65}, "their_moment_within_spheres_in_the_crystal_μB": {"Cr": 0.75}}, "structure": {"cell": {"a": 5.558, "c": 20.175}, "sites": [["Sr", "3a", 0, 0, 0], ["Sr", "6c", 0, 0, 0.2032], ["Cr", "6c", 0, 0, 0.406], ["O", "6c", 0, 0, 0.323], ["O", "18h", 0.1675, 0.8325, 0.1016]], "relaxed_in": "r²SCAN", "starting_structure": "a measured one from the Crystallography Open Database", "slab": {"atoms": 52, "thickness_A": 12.4, "surface_cell": {"a": 5.54, "b": 10.87, "gamma": 75.2}}}, "ground_state": {"method": "r²SCAN", "program": "dft", "energy_above_hull_meV_per_atom": 0, "magnetic_order": "ferromagnetic", "kind_of_order_is_decided_in_this_method": false}, "notes_on_the_results": {"notes": ["The cut breaks 20.6 Sr–O (2.42 to 2.80 Å) bonds per nm², besides 3.4 Sr–O (3.18 Å) contacts, for the two new faces together.", "In r²SCAN+U (U = 1 eV on Cr) the crystal has a gap of 0.50 eV. Here it's relaxed and cut without the U, which our slabs keep only for closed shells, or for magnets with a clear gap. The slab's d or f electrons may still have settled in other orbitals than the crystal's, which isn't checked directly.", "The remaining notes are on the crystal's structure and ground state.", "The magnetic order is undecided, since the lowest states are too close to rank with confidence.", "A distortion to a lower symmetry strains the crystal by up to 0.4% and shifts atoms by up to 0.05 Å, which is averaged out in the structure that is given."]}, "run_times": {"this_property": ["The learned potential PET-OMat, first guess at the structure, which DFT may not use (13 atoms): 12 s on 4 vCPUs (Intel Xeon).", "The learned potential PET-OMat, screening and relaxations of candidate slabs, 3 runs (at most 96 atoms): from 3.6 min (1 face) to 13 min (14 faces) on 16 vCPUs (AMD EPYC), summing to 20 min.", "r²SCAN relaxation in a fixed cell, 4 runs (spin-polarised, cell with vacuum): from 58 s (26 atoms, 49 k-points, 7 steps) to 7.9 min (78 atoms, 20 k-points, 11 steps) on 16 vCPUs (AMD EPYC), summing to 16 min.", "r²SCAN single point, 8 runs (spin-polarised): from 45 s (13 atoms, 10×10×10 k-mesh) to 5.1 min (39 atoms, 100 k-points, cell with vacuum) on 16 vCPUs (AMD EPYC), summing to 21 min.", "Together these used 15 vCPU-hours.", "These runs were for 4 cuts of its faces together."]}}